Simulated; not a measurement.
{"formula": "NiPd2Cu", "space_group": "P4/mmm", "property": "Bader charges", "method": {"name": "r²SCAN, with Bader's analysis of the density", "program": "our DFT code", "known_error": "In our tests on over 100 crystals, our DFT code's and VASP's mean charges of an element differed by 0.01 e in the median, and by about 0.3 e at most, in perchlorates, where our DFT code's match a calculation with all the electrons."}, "notes": ["A Bader charge is not an oxidation state: in a salt it's usually smaller, and in an alloy it also counts how the atoms share the space.", "Our own script averages the atoms' charges, and gives any maximum of the density on a bond between two like atoms of a non-metal or metalloid to those atoms.", "Electrons between the atoms, as in an electride, count as an atom's unless the density has a maximum there.", "The remaining notes are on the crystal's structure and ground state.", "r²SCAN can give a metal moments that are too large, or that the real one lacks, and can choose the wrong order."], "values": {"mean_charges_e": {"Ni": 0.28, "Pd": -0.27, "Cu": 0.25}, "mean_basin_volumes_Å3": {"Ni": 11.0, "Pd": 15.3, "Cu": 10.8}}, "structure": {"cell": {"a": 3.885, "c": 3.468}, "sites": [["Ni", "1a", 0, 0, 0], ["Pd", "2e", 0, 0.5, 0.5], ["Cu", "1c", 0.5, 0.5, 0]], "relaxed_in": "r²SCAN", "starting_structure": "a calculated one from the Alexandria database"}, "ground_state": {"method": "r²SCAN", "program": "our DFT code", "energy_above_hull_meV_per_atom": 43, "magnetic_order": "ferromagnetic"}, "run_times": {"this_property": ["Our DFT code, r²SCAN single point with Bader charges (4 atoms, 4,056 k-points, spin-polarised): 68 s on 4 vCPUs (AMD EPYC)."]}}